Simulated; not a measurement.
{"formula": "SrZnOS", "space_group": "Pbca", "property": "Bader charges", "method": {"name": "r²SCAN, with Bader's analysis of the density", "program": "our DFT code", "known_error": "In our tests on over 100 crystals, our DFT code's and VASP's mean charges of an element differed by 0.01 e in the median, and by about 0.3 e at most, in perchlorates, where our DFT code's match a calculation with all the electrons."}, "notes": ["A Bader charge is not an oxidation state: in a salt it's usually smaller, and in an alloy it also counts how the atoms share the space.", "Our own script averages the atoms' charges, and gives any maximum of the density on a bond between two like atoms of a non-metal or metalloid to those atoms.", "The remaining notes are on the crystal's structure and ground state.", "The gap in r²SCAN is typically 20 to 30% too narrow, by our tests."], "values": {"mean_charges_e": {"Sr": 1.57, "Zn": 1.1, "O": -1.37, "S": -1.3}, "mean_basin_volumes_Å3": {"Sr": 18.2, "Zn": 12.6, "O": 16.3, "S": 30.8}}, "structure": {"cell": {"a": 5.968, "b": 7.808, "c": 13.395}, "sites": [["Sr", "8c", 0.2485, 0.1248, 0.098], ["Zn", "8c", 0.1747, 0.6248, 0.8169], ["O", "8c", 0.1548, 0.1249, 0.6954], ["S", "8c", 0.2493, 0.1254, 0.4169]], "relaxed_in": "r²SCAN", "starting_structure": "a calculated one from the Open Quantum Materials Database"}, "ground_state": {"method": "r²SCAN", "program": "our DFT code", "energy_above_hull_meV_per_atom": 9, "magnetic_order": "none"}, "notes_on_the_results": {"notes": ["The remaining notes are on the crystal's structure and ground state.", "The crystal lies 9 meV per atom above another structure of this formula, one from OQMD in space group P6_3mc."]}, "run_times": {"this_property": ["Our DFT code, r²SCAN single point with Bader charges (32 atoms, 105 k-points): 26 s on 16 vCPUs (Intel Xeon)."]}}